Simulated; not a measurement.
{"series": "Responses to fields and strains: ZrO2 with 2 Ge on cation sites, in a cell of 32 formula units, as a (001) film", "what_changes": "the strain", "about": "These values are gathered from the members' own records, and the series may have further members that aren't given here. A pair of members is compared in the methods that have both. The methods disagree on it if two put it in opposite orders, each by more than any stated margin, and it's otherwise too close to tell if one is within that margin. Signs are counted likewise. A percentage is null where the mean size is within the margin. Agreement between methods doesn't show that they're right.", "quantities": [{"quantity": "the polar phase's static permittivity normal to the film", "methods_and_checks": ["DFT, for one domain at 0 K, from structures that the learned potential PET-MAD proposed. Each functional has its own relaxations. Against measurements, the static permittivity of stress-free cells in r²SCAN+rVV10 had errors of −31 to +145% (8 values) in HfO2 and its alloys and −11 to +27% (6 values) in ZrO2 and its alloys."], "members": [{"member": "-3%", "r²SCAN+rVV10": 28.9, "r²SCAN": 29.8, "PBEsol": 29.5, "LDA": 28.5}, {"member": "-2%", "r²SCAN+rVV10": 29.4, "r²SCAN": 30.4, "PBEsol": 29.8, "LDA": 28.6}, {"member": "-1%", "r²SCAN+rVV10": 30.1, "r²SCAN": 31.4, "PBEsol": 30.4, "LDA": 28.7}, {"member": "0%", "r²SCAN+rVV10": 31.1, "r²SCAN": 32.3, "PBEsol": 31.4, "LDA": 29.2}, {"member": "1%", "r²SCAN+rVV10": 31.7, "r²SCAN": 33.0, "PBEsol": 32.2, "LDA": 30.1}, {"member": "2%", "r²SCAN+rVV10": 32.6, "PBEsol": 33.1, "LDA": 30.5}, {"member": "3%", "note": "No value in r²SCAN+rVV10. It relaxed to a structure nearer to the monoclinic phase."}], "agreement": {"margin": 0.3, "all methods": {"on_each_member's_sign": {"agree": 6, "disagree": 0}, "on_each_pair's_order": {"agree": 12, "disagree": 0, "too_close_to_tell": 3}}, "PBEsol against r²SCAN+rVV10": {"on_each_member's_sign": {"agree": 6, "disagree": 0}, "on_each_pair's_order": {"agree": 14, "disagree": 0, "too_close_to_tell": 1}, "mean_difference": 0.433, "mean_absolute_difference_as_percent_of_the_mean_size": 1.4, "mean_absolute_difference_in_changes_between_members_as_percent_of_their_mean_size": 8.3}, "LDA against r²SCAN+rVV10": {"on_each_member's_sign": {"agree": 6, "disagree": 0}, "on_each_pair's_order": {"agree": 12, "disagree": 0, "too_close_to_tell": 3}, "mean_difference": -1.37, "mean_absolute_difference_as_percent_of_the_mean_size": 4.5, "mean_absolute_difference_in_changes_between_members_as_percent_of_their_mean_size": 45.5}, "r²SCAN against r²SCAN+rVV10": {"on_each_member's_sign": {"agree": 5, "disagree": 0}, "on_each_pair's_order": {"agree": 10, "disagree": 0}, "mean_difference": 1.14, "mean_absolute_difference_as_percent_of_the_mean_size": 3.8, "mean_absolute_difference_in_changes_between_members_as_percent_of_their_mean_size": 15.1}}}, {"quantity": "the polar phase's e33, in C/m²", "methods_and_checks": ["DFT, for one domain at 0 K, from structures that the learned potential PET-MAD proposed. Each functional has its own relaxations. Signs are for an axis along the polarisation, as counted from the fluorite structure. This quantity wasn't checked against measurements in HfO2 or ZrO2."], "members": [{"member": "-3%", "r²SCAN+rVV10": -0.92, "r²SCAN": -0.73, "PBEsol": -0.83, "LDA": -1.16}, {"member": "-2%", "r²SCAN+rVV10": -1.31, "r²SCAN": -1.13, "PBEsol": -1.19, "LDA": -1.47}, {"member": "-1%", "r²SCAN+rVV10": -1.62, "r²SCAN": -1.47, "PBEsol": -1.49, "LDA": -1.72}, {"member": "0%", "r²SCAN+rVV10": -1.88, "r²SCAN": -1.74, "PBEsol": -1.76, "LDA": -1.95}, {"member": "1%", "r²SCAN+rVV10": -2.07, "r²SCAN": -1.97, "PBEsol": -1.97, "LDA": -2.16}, {"member": "2%", "r²SCAN+rVV10": -2.29, "PBEsol": -2.19, "LDA": -2.31}, {"member": "3%", "note": "No value in r²SCAN+rVV10. It relaxed to a structure nearer to the monoclinic phase."}], "agreement": {"margin": 0.015, "all methods": {"on_each_member's_sign": {"agree": 6, "disagree": 0}, "on_each_pair's_order": {"agree": 15, "disagree": 0}}, "PBEsol against r²SCAN+rVV10": {"on_each_member's_sign": {"agree": 6, "disagree": 0}, "on_each_pair's_order": {"agree": 15, "disagree": 0}, "mean_difference": 0.11, "mean_absolute_difference_as_percent_of_the_mean_size": 6.5, "mean_absolute_difference_in_changes_between_members_as_percent_of_their_mean_size": 3.0}, "LDA against r²SCAN+rVV10": {"on_each_member's_sign": {"agree": 6, "disagree": 0}, "on_each_pair's_order": {"agree": 15, "disagree": 0}, "mean_difference": -0.113, "mean_absolute_difference_as_percent_of_the_mean_size": 6.7, "mean_absolute_difference_in_changes_between_members_as_percent_of_their_mean_size": 14.7}, "r²SCAN against r²SCAN+rVV10": {"on_each_member's_sign": {"agree": 5, "disagree": 0}, "on_each_pair's_order": {"agree": 10, "disagree": 0}, "mean_difference": 0.152, "mean_absolute_difference_as_percent_of_the_mean_size": 9.7, "mean_absolute_difference_in_changes_between_members_as_percent_of_their_mean_size": 7.7}}}, {"quantity": "the polar phase's d33 with its plane clamped, in pm/V", "methods_and_checks": ["DFT, for one domain at 0 K, from structures that the learned potential PET-MAD proposed. Each functional has its own relaxations. Signs are for an axis along the polarisation, as counted from the fluorite structure. This quantity wasn't checked against measurements in HfO2 or ZrO2."], "members": [{"member": "-3%", "r²SCAN+rVV10": -2.2, "r²SCAN": -1.72, "PBEsol": -2.05, "LDA": -2.75}, {"member": "-2%", "r²SCAN+rVV10": -3.19, "r²SCAN": -2.75, "PBEsol": -3.0, "LDA": -3.57}, {"member": "-1%", "r²SCAN+rVV10": -4.09, "r²SCAN": -3.71, "PBEsol": -3.89, "LDA": -4.34}, {"member": "0%", "r²SCAN+rVV10": -4.96, "r²SCAN": -4.61, "PBEsol": -4.81, "LDA": -5.13}, {"member": "1%", "note": "Its own record lists a doubt. The polar phase's softest strain has a modulus of 48 GPa in r²SCAN+rVV10, 34 GPa in r²SCAN, 46 GPa in PBEsol and 60 GPa in LDA, so the constants d that involve it are uncertain.", "r²SCAN+rVV10": -5.75, "r²SCAN": -5.58, "PBEsol": -5.71, "LDA": -6.0}, {"member": "2%", "note": "Its own record lists a doubt. The polar phase's softest strain has a modulus of 28 GPa in r²SCAN+rVV10, 27 GPa in PBEsol and 45 GPa in LDA, so the constants d that involve it are uncertain.", "r²SCAN+rVV10": -6.88, "PBEsol": -7.0, "LDA": -6.82}, {"member": "3%", "note": "No value in r²SCAN+rVV10. It relaxed to a structure nearer to the monoclinic phase."}], "agreement": {"margin": 0.05, "all methods": {"on_each_member's_sign": {"agree": 6, "disagree": 0}, "on_each_pair's_order": {"agree": 15, "disagree": 0}}, "PBEsol against r²SCAN+rVV10": {"on_each_member's_sign": {"agree": 6, "disagree": 0}, "on_each_pair's_order": {"agree": 15, "disagree": 0}, "mean_difference": 0.102, "mean_absolute_difference_as_percent_of_the_mean_size": 3.1, "mean_absolute_difference_in_changes_between_members_as_percent_of_their_mean_size": 6.4}, "LDA against r²SCAN+rVV10": {"on_each_member's_sign": {"agree": 6, "disagree": 0}, "on_each_pair's_order": {"agree": 15, "disagree": 0}, "mean_difference": -0.257, "mean_absolute_difference_as_percent_of_the_mean_size": 6.1, "mean_absolute_difference_in_changes_between_members_as_percent_of_their_mean_size": 11.5}, "r²SCAN against r²SCAN+rVV10": {"on_each_member's_sign": {"agree": 5, "disagree": 0}, "on_each_pair's_order": {"agree": 10, "disagree": 0}, "mean_difference": 0.364, "mean_absolute_difference_as_percent_of_the_mean_size": 9.0, "mean_absolute_difference_in_changes_between_members_as_percent_of_their_mean_size": 8.0}}}, {"quantity": "the monoclinic phase's static permittivity normal to the film, with its long axis (when stress-free) along the film's normal and its twofold axis in the film's plane", "methods_and_checks": ["DFT, for one domain at 0 K, from structures that the learned potential PET-MAD proposed. Each functional has its own relaxations. Against measurements, the static permittivity of stress-free cells in r²SCAN+rVV10 had errors of −31 to +145% (8 values) in HfO2 and its alloys and −11 to +27% (6 values) in ZrO2 and its alloys."], "members": [{"member": "-3%", "r²SCAN+rVV10": 15.9, "r²SCAN": 16.2, "PBEsol": 16.5, "LDA": 15.7}, {"member": "-2%", "r²SCAN+rVV10": 16.1, "r²SCAN": 16.5, "PBEsol": 16.8, "LDA": 15.9}, {"member": "-1%", "r²SCAN+rVV10": 16.4, "r²SCAN": 17.0, "PBEsol": 17.0, "LDA": 16.1}, {"member": "0%", "r²SCAN+rVV10": 16.9, "r²SCAN": 17.5, "PBEsol": 17.6, "LDA": 16.4}], "agreement": {"margin": 0.2, "all methods": {"on_each_member's_sign": {"agree": 4, "disagree": 0}, "on_each_pair's_order": {"agree": 4, "disagree": 0, "too_close_to_tell": 2}}, "r²SCAN against r²SCAN+rVV10": {"on_each_member's_sign": {"agree": 4, "disagree": 0}, "on_each_pair's_order": {"agree": 5, "disagree": 0, "too_close_to_tell": 1}, "mean_difference": 0.475, "mean_absolute_difference_as_percent_of_the_mean_size": 2.9, "mean_absolute_difference_in_changes_between_members_as_percent_of_their_mean_size": 33.3}, "PBEsol against r²SCAN+rVV10": {"on_each_member's_sign": {"agree": 4, "disagree": 0}, "on_each_pair's_order": {"agree": 4, "disagree": 0, "too_close_to_tell": 2}, "mean_difference": 0.65, "mean_absolute_difference_as_percent_of_the_mean_size": 4.0, "mean_absolute_difference_in_changes_between_members_as_percent_of_their_mean_size": 12.1}, "LDA against r²SCAN+rVV10": {"on_each_member's_sign": {"agree": 4, "disagree": 0}, "on_each_pair's_order": {"agree": 4, "disagree": 0, "too_close_to_tell": 2}, "mean_difference": -0.3, "mean_absolute_difference_as_percent_of_the_mean_size": 1.8, "mean_absolute_difference_in_changes_between_members_as_percent_of_their_mean_size": 30.3}}}, {"quantity": "the tetragonal phase's static permittivity normal to the film, with its fourfold axis in the film's plane", "methods_and_checks": ["DFT, for one domain at 0 K, from structures that the learned potential PET-MAD proposed. Each functional has its own relaxations. Against measurements, the static permittivity of stress-free cells in r²SCAN+rVV10 had errors of −31 to +145% (8 values) in HfO2 and its alloys and −11 to +27% (6 values) in ZrO2 and its alloys."], "members": [{"member": "-2%", "r²SCAN+rVV10": 43.7, "r²SCAN": 49.8, "PBEsol": 45.2, "LDA": 35.7}, {"member": "-1%", "r²SCAN+rVV10": 49.4, "r²SCAN": 53.1, "PBEsol": 52.9, "LDA": 42.4}, {"member": "0%", "note": "In r²SCAN the tetragonal cell has distorted with the cell's own period, and only 53% of the Hf and Zr that could have eight bonds keep them. That can halve its permittivity. The other methods are in a less distorted form.", "r²SCAN+rVV10": 48.7, "r²SCAN": 44.7, "PBEsol": 51.6, "LDA": 47.1}, {"member": "1%", "note": "In every method the tetragonal cell has distorted with the cell's own period, and only 47 to 60% of the Hf and Zr that could have eight bonds keep them. That can halve its permittivity.", "r²SCAN+rVV10": 40.4, "PBEsol": 38.6, "LDA": 40.6}, {"member": "2%", "note": "In every method the tetragonal cell has distorted with the cell's own period, and only 0 to 10% of the Hf and Zr that could have eight bonds keep them. That can halve its permittivity.", "r²SCAN+rVV10": 27.5, "r²SCAN": 25.6, "PBEsol": 26.4, "LDA": 26.7}, {"member": "3%", "note": "In every method the tetragonal cell has distorted with the cell's own period, and only 0% of the Hf and Zr that could have eight bonds keep them. That can halve its permittivity.", "r²SCAN+rVV10": 20.5, "r²SCAN": 20.8}], "agreement": {"margin": 0.4, "all methods": {"on_each_member's_sign": {"agree": 6, "disagree": 0}, "on_each_pair's_order": {"agree": 11, "disagree": 3}}, "r²SCAN against r²SCAN+rVV10": {"on_each_member's_sign": {"agree": 5, "disagree": 0}, "on_each_pair's_order": {"agree": 9, "disagree": 1}, "mean_difference": 0.84, "mean_absolute_difference_as_percent_of_the_mean_size": 8.4, "mean_absolute_difference_in_changes_between_members_as_percent_of_their_mean_size": 32.7}, "PBEsol against r²SCAN+rVV10": {"on_each_member's_sign": {"agree": 5, "disagree": 0}, "on_each_pair's_order": {"agree": 10, "disagree": 0}, "mean_difference": 1.0, "mean_absolute_difference_as_percent_of_the_mean_size": 5.2, "mean_absolute_difference_in_changes_between_members_as_percent_of_their_mean_size": 28.0}, "LDA against r²SCAN+rVV10": {"on_each_member's_sign": {"agree": 5, "disagree": 0}, "on_each_pair's_order": {"agree": 8, "disagree": 2}, "mean_difference": -3.44, "mean_absolute_difference_as_percent_of_the_mean_size": 8.4, "mean_absolute_difference_in_changes_between_members_as_percent_of_their_mean_size": 43.4}}}, {"quantity": "the monoclinic phase's static permittivity normal to the film, with its long axis (when stress-free) in the film's plane and its twofold axis in the film's plane", "methods_and_checks": ["DFT, for one domain at 0 K, from structures that the learned potential PET-MAD proposed. Each functional has its own relaxations. Against measurements, the static permittivity of stress-free cells in r²SCAN+rVV10 had errors of −31 to +145% (8 values) in HfO2 and its alloys and −11 to +27% (6 values) in ZrO2 and its alloys."], "members": [{"member": "1%", "r²SCAN+rVV10": 22.5, "r²SCAN": 23.0, "PBEsol": 23.3, "LDA": 22.0}, {"member": "2%", "r²SCAN+rVV10": 22.4, "r²SCAN": 22.3, "PBEsol": 23.2, "LDA": 21.9}, {"member": "3%", "r²SCAN+rVV10": 21.7, "r²SCAN": 21.8, "PBEsol": 22.6, "LDA": 21.8}], "agreement": {"margin": 0.2, "all methods": {"on_each_member's_sign": {"agree": 3, "disagree": 0}, "on_each_pair's_order": {"agree": 0, "disagree": 0, "too_close_to_tell": 3}}, "r²SCAN against r²SCAN+rVV10": {"on_each_member's_sign": {"agree": 3, "disagree": 0}, "on_each_pair's_order": {"agree": 2, "disagree": 0, "too_close_to_tell": 1}, "mean_difference": 0.167, "mean_absolute_difference_as_percent_of_the_mean_size": 1.1, "mean_absolute_difference_in_changes_between_members_as_percent_of_their_mean_size": 75.0}, "PBEsol against r²SCAN+rVV10": {"on_each_member's_sign": {"agree": 3, "disagree": 0}, "on_each_pair's_order": {"agree": 2, "disagree": 0, "too_close_to_tell": 1}, "mean_difference": 0.833, "mean_absolute_difference_as_percent_of_the_mean_size": 3.8, "mean_absolute_difference_in_changes_between_members_as_percent_of_their_mean_size": 12.5}, "LDA against r²SCAN+rVV10": {"on_each_member's_sign": {"agree": 3, "disagree": 0}, "on_each_pair's_order": {"agree": 0, "disagree": 0, "too_close_to_tell": 3}, "mean_difference": -0.3, "mean_absolute_difference_as_percent_of_the_mean_size": 1.7, "mean_absolute_difference_in_changes_between_members_as_percent_of_their_mean_size": 75.0}}}]}